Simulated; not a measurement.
{"formula": "Ba2SnTe3", "space_group": "C2/c", "property": "lattice thermal conductivity", "of": {"temperature_K": 300}, "method": {"name": "harmonic phonons by finite displacements in r²SCAN+rVV10", "program": "Our DFT code for the forces and phonopy 4.13 for the interpolation, with our own scripts for the force constants and sums", "known_error": "In our tests of r²SCAN, 11 of 136 crystals with a measured structure had an imaginary mode, and in 7 crystals whose lowest mode was at 20i to 73i cm⁻¹, VASP's lay within 9 cm⁻¹ of it."}, "notes": ["Wavevectors q are in the reciprocal axes of the conventional cell.", "The values leave out spin–orbit coupling.", "The remaining notes are on the crystal's structure and ground state.", "The gap in r²SCAN+rVV10 is typically 20 to 30% too narrow, by our tests."], "structure": {"cell": {"a": 15.257, "b": 6.917, "c": 9.625, "beta": 108.39}, "sites": [["Ba", "8f", 0.1691, 0.0009, 0.0845], ["Sn", "4e", 0, 0.474, 0.25], ["Te", "4e", 0, 0.0443, 0.25], ["Te", "8f", 0.155, 0.4994, 0.5776]], "relaxed_in": "r²SCAN+rVV10", "starting_structure": "a calculated one from the Alexandria database"}, "values": {"conductivity_W_per_m_K": null}, "ground_state": {"method": "r²SCAN+rVV10", "program": "our DFT code", "energy_above_hull_meV_per_atom": 51, "magnetic_order": "none"}, "notes_on_the_results": {"notes": ["No conductivity was calculated, since the Boltzmann equation needs every phonon to be real.", "There are imaginary modes at 1 of the 6 wavevectors that were calculated. The lowest calculated mode is 11i cm⁻¹ at the zone-boundary point q = (1, 0, 0). It has 87% of its kinetic energy on Sn, and moves the atoms mostly along c. Sn moves furthest. So the crystal would probably distort at 0 K, unless zero-point motion prevents it. Heat can make such a structure stable, which harmonic phonons can't show."]}, "run_times": {"this_property": ["Our DFT code, r²SCAN+rVV10 single point, 86 runs: from 11 s (12 atoms, 64 k-points) to 43 s (24 atoms, 32 k-points) on 16 vCPUs, summing to 41 min.", "Our DFT code, r²SCAN DFPT permittivity and Born charges with their ground state (12 atoms, 36 k-points, further k-points of its own for the field's response): 8 s on one H100 GPU.", "phonopy, phonon spectrum and thermal properties from given force constants (12 atoms): 4 s on 4 vCPUs (Intel Xeon).", "phonopy, phonon density of states from given force constants (12 atoms): 2 s on 4 vCPUs (Intel Xeon).", "Together these used 11 vCPU-hours and 8 s of an H100."]}}